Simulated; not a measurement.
{"formula": "YCuAuSi2", "space_group": "I-4m2", "property": "plasma frequency and Fermi velocity", "method": {"name": "r²SCAN", "program": "The DFT code and BoltzTraP2 26.3.1", "known_error": "In our tests on 28 metals, its plasma frequencies missed the measured ones by 13% in the median and were mostly too high, most of all in the magnets Fe and FeSn, at 1.7 and 2.6 times the measured."}, "notes": ["BoltzTraP2 interpolated the bands from 264 irreducible k-points. The sums over the Fermi surface are at 300 K, without spin–orbit coupling. The plasma frequency is Drude's, unscreened. All electrons are taken to have one mean free path λ, which isn't calculated. Correlations that make electrons heavier are left out."], "values": {"plasma_frequency_eV": 4.66, "rms_fermi_velocity_1e5_m_per_s": 8.48, "resistivity_times_mean_free_path_1e-16_ohm_m2": 19.7, "lowest_plasma_frequency_eV": 4.31, "highest_plasma_frequency_eV": 4.83, "resistivity_times_mean_free_path_along_best_axis_1e-16_ohm_m2": 19.5, "resistivity_times_mean_free_path_along_worst_axis_1e-16_ohm_m2": 20.0}, "structure": {"cell": {"a": 4.075, "c": 10.213}, "sites": [["Y", "2a", 0, 0, 0], ["Cu", "2c", 0, 0.5, 0.25], ["Au", "2d", 0, 0.5, 0.75], ["Si", "4e", 0, 0, 0.387]], "relaxed_in": "r²SCAN", "starting_structure": "a calculated one from the Open Quantum Materials Database"}, "ground_state": {"method": "r²SCAN", "program": "dft", "energy_above_hull_meV_per_atom": 0, "magnetic_order": "none"}, "notes_on_the_results": {"notes": ["The plasma frequency is 4.83 eV in the ab plane and 4.31 along c, with a root mean square of 4.66. On their own k-mesh, these sums have 0.20 states per eV and atom at the Fermi level.", "The resistivity times λ is 19.5 × 10⁻¹⁶ Ω m² in the ab plane and 20.0 along c, with a harmonic mean of 19.7."]}, "run_times": {"this_property": ["r²SCAN single point with band energies, 3 runs (5 atoms, 512 k-points): from 14 s (bands at 89 k-points) to 25 s (bands at 320 k-points) on 4 vCPUs (AMD EPYC), summing to 59 s.", "BoltzTraP2, band interpolation and Boltzmann transport, 2 runs (5 atoms, 3 bands): 9 s (89 irreducible k-points) and 9 s (264 irreducible k-points) on 4 vCPUs (AMD EPYC).", "Together these used 5.1 vCPU-minutes."]}}